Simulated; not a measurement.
{"formula": "Rb5CuO2(CO3)", "space_group": "Pmm2", "property": "spin–orbit splittings at the band edges", "method": {"name": "r²SCAN with spin–orbit coupling", "program": "dft", "known_error": "In our tests on 11 semiconductors with no atom heavier than tellurium, r²SCAN's split-off energies were typically 5% under the measured ones (in Carrier and Wei, arXiv:cond-mat/0403409), while its gaps are usually too narrow, and its spin splittings have had only one test against measurement (Sakano et al., arXiv:1205.3005)."}, "notes": ["The bands, and so the gap, were made self-consistent with spin–orbit coupling, with no atom moved.", "Coordinates of k are in the reciprocal axes of the conventional cell.", "The remaining notes are on the crystal's structure and ground state.", "r²SCAN binds monovalent Cu in oxides too weakly against divalent Cu and the metal, by about 0.1 eV for each Cu atom in our test against measurement. So it makes Cu₂O unstable against CuO and Cu, though the real one is stable.", "r²SCAN puts Cu's and Ag's filled d levels too high, so such a compound's gap is typically 0.8 to 1.5 eV too narrow, and can close."], "values": {"r²SCAN_gap_without_the_coupling_eV": 1.06, "r²SCAN_gap_with_the_coupling_eV": 1.06, "valence_top_at": "zone-boundary point k = (0, 0.5, 0)", "conduction_bottom_at": "Γ", "valence_spin_splitting_meV": 0, "valence_spin_splitting_coefficient_α_eV_Å": "under 0.05", "conduction_spin_splitting_meV": 0, "conduction_spin_splitting_coefficient_α_eV_Å": "under 0.05"}, "structure": {"cell": {"a": 5.439, "b": 9.228, "c": 5.639}, "sites": [["Rb", "1a", 0, 0, 0], ["Rb", "2g", 0, 0.2685, 0.4732], ["Rb", "2h", 0.5, 0.2718, 0.9656], ["Cu", "1b", 0, 0.5, 0.9722], ["C", "1c", 0.5, 0, 0.5178], ["O", "1c", 0.5, 0, 0.7475], ["O", "2g", 0, 0.3063, 0.9729], ["O", "2h", 0.5, 0.1219, 0.404]], "relaxed_in": "r²SCAN", "starting_structure": "a calculated one, made by putting other elements into a structure from the Materials Project or the Crystallography Open Database and relaxing it with the learned potential PET-OMat"}, "ground_state": {"method": "r²SCAN", "program": "dft", "energy_above_hull_meV_per_atom": 42, "magnetic_order": "none"}, "notes_on_the_results": {"notes": ["Without the coupling, neither edge is a threefold level that lies clear of the other bands, so no split-off energy is given.", "Spins at the valence edge: the band's two branches lie within 1 meV of each other. Near the zone-boundary point k = (0, 0.5, 0) they have no splitting that is linear in k, or one with a coefficient under 0.05 eV Å. The fit gives about 0.018, which is too small to be resolved here.", "Spins at the conduction edge: the band's two branches lie within 1 meV of each other. Near Γ they have no splitting that is linear in k, or one with a coefficient under 0.05 eV Å."]}, "run_times": {"this_property": ["r²SCAN+SOC single point with band energies (12 atoms, 36 k-points, with a search for the band edges over many further k-points): 55 s on 16 vCPUs (Intel Xeon)."]}}